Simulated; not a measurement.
{"formula": "CaCo6Ge6", "space_group": "Immm", "property": "electric field gradients and quadrupole couplings", "method": {"name": "r²SCAN", "program": "dft", "known_error": "In our tests on 74 crystals, none a known magnet or with a U, 83 quadrupole couplings lay typically 10% from the measured ones, but small ones can be far off, and in four salts with nearly degenerate d orbitals Fe's Mössbauer splittings were mostly 1.6 to 3 times too large."}, "notes": ["The gradients are for atoms at rest. Vzz is the tensor's principal value of largest size. A coupling is the size of eQVzz/h, for the isotope's tabulated quadrupole moment Q (Stone, IAEA, INDC(NDS)-0833, 2021). A site's number counts its element's sites in the structure's order.", "The gradients are those of the magnetic state, whose order, uneven filling of the orbitals or slight distortion can give a site a gradient or an asymmetry that the structure's symmetry forbids. Where it makes a site's atoms differ, the largest is given. An NQR line leaves out the hyperfine field of that order, which would split it.", "The remaining notes are on the crystal's structure and ground state.", "r²SCAN puts the magnetic metals Cr, Fe and Co too low in energy beside many of their compounds, so one that has been made can seem unstable, most of all where that element is among its competing phases.", "r²SCAN can give a metal moments that are too large, or that the real one lacks, and can choose the wrong order."], "caution": "Some of these results are doubtful; see the notes after them.", "structure": {"cell": {"a": 5.024, "b": 7.869, "c": 8.865}, "sites": [["Ca", "2a", 0, 0, 0], ["Co", "4h", 0, 0.2444, 0.5], ["Co", "8k", 0.25, 0.25, 0.25], ["Ge", "4g", 0, 0.345, 0], ["Ge", "4i", 0, 0, 0.3354], ["Ge", "4j", 0.5, 0, 0.1673]], "relaxed_in": "r²SCAN", "starting_structure": "a calculated one from the Alexandria database"}, "values": {"sites": {"Ca": {"Vzz_1e21_V_per_m2": -1.23, "asymmetry": 0.4, "isotope": "43Ca", "quadrupole_coupling_size_MHz": 1.21, "highest_NQR_line_MHz": 0.255}, "Co1": {"Vzz_1e21_V_per_m2": 1.2, "asymmetry": 0.22, "Vzz_axis": "along a", "isotope": "59Co", "quadrupole_coupling_size_MHz": 12.2, "highest_NQR_line_MHz": 2.6}, "Co2": {"Vzz_1e21_V_per_m2": -4.6, "asymmetry": 0.61, "Vzz_axis": "at 40° to its shortest bond (to Ge)", "isotope": "59Co", "quadrupole_coupling_size_MHz": 46.7, "highest_NQR_line_MHz": 9.63}, "Ge1": {"Vzz_1e21_V_per_m2": -8.68, "asymmetry": 0.03, "isotope": "73Ge", "quadrupole_coupling_size_MHz": 41.2, "highest_NQR_line_MHz": 6.86}, "Ge2": {"Vzz_1e21_V_per_m2": -14.2, "asymmetry": 0.44, "isotope": "73Ge", "quadrupole_coupling_size_MHz": 67.2, "highest_NQR_line_MHz": 11.0}, "Ge3": {"Vzz_1e21_V_per_m2": -11.7, "asymmetry": 0.93, "isotope": "73Ge", "quadrupole_coupling_size_MHz": 55.2, "highest_NQR_line_MHz": 8.53}}}, "ground_state": {"method": "r²SCAN", "program": "dft", "energy_above_hull_meV_per_atom": 67, "magnetic_order": "antiferromagnetic"}, "notes_on_the_results": {"notes": ["By Löwdin's projections, Co1's d orbitals hold 7.93 electrons, and dxy + dx²−y² − (dxz + dyz)/2 − dz² is 0.00, with z along the axis of Vzz; Co2's d orbitals hold 7.91 electrons, and dxy + dx²−y² − (dxz + dyz)/2 − dz² is −0.22, with z along the axis of Vzz. These counts move charge from anions to cations, so they compare only between sites with like neighbours, and to about 0.03 electron. A positive imbalance makes Vzz more positive, but uneven p orbitals, which aren't counted, often outweigh it.", "At Ca, Ge1, Ge2 and Ge3, a coarser mesh of k-points may change the gradient by up to a quarter, or by 0.04 × 10²¹ V/m² where it is small.", "Where the asymmetry is near 1, Vzz's sign and axis say little."]}, "run_times": {"this_property": ["r²SCAN single point with electric field gradients, 2 runs (26 atoms, spin-polarised): 70 s (144 k-points) and 1.7 min (300 k-points) on 16 vCPUs (AMD EPYC).", "r²SCAN single point (26 atoms, 288 k-points, spin-polarised): 2.8 min on 16 vCPUs (AMD EPYC).", "Together these used 90 vCPU-minutes."]}}